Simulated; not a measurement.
{"material": "ScAlGe", "space_group": "Cmcm (63)", "method": "Plane-wave PAW DFT in our DFT code, on a perfect, fully ordered crystal, which may really be disordered, or stable only at another pressure or temperature. The main method, r²SCAN, relaxed it at 0 K within its space group, and searched its primitive cell for a lower electronic or magnetic state. Its Fermi surface is in r²SCAN, PBEsol, LAK (the meta-GGA of Lebeda, Aschebrock and Kümmel), HSE06 and r²SCAN with spin–orbit coupling, all from that structure and any moments, with no further search. Spin–orbit coupling is left out unless it's named. The interpolated bands were cut into sheets at a row of energies, for a thermal mean at 295 K, and Chambers's formula was summed over the electrons' semiclassical orbits on them, without magnetic breakdown. Except in any section on phonons, the scattering isn't calculated. Every state is assumed to have either the same mean free path λ or the same relaxation time, whose size then cancels from the weak-field Hall coefficient.", "definitions": "The Hall tensor R is that of E = (R B) × J, and is negative for electrons. Its mean is a third of its trace. The Hall density is 1/|eR|, from that mean, and counts the carriers only for a single round pocket. ρλ is the resistivity times an equal path, and its mean is that of the mean conductivity. The Hall mobility is the size of the mean R over the mean resistivity, so in an anisotropic metal it mixes directions. It's left out where the anisotropy is extreme, or puts it above the mobility for every choice of axes. The ballistic conductance is per area of the named plane. x lies along a, y in the plane of a and b, and z at right angles to both.", "tests": "Our tests, as shares of a Hall tensor's largest component (or of 0.5e-10 m³/C, if that is more), for assumed scattering: in the main method, finer meshes and sheets moved about 4,000 metals' tensors at 0 K by a median 0.3%, about one in 100 by over 10%, and the worst by 56%. Our own sum over the triangles stands in for the orbits where the usual sheets failed, where ρλ differs over tenfold between directions, or where the tensors at 0 and 295 K lie very far apart. In PBEsol, VASP with BoltzTraP2 repeated 131 cells of up to 8 atoms within a median 2.5% for equal paths and 5% for equal times, though a tenth were over about 20% off, and the worst 73%. The finer settings moved the mean transverse magnetoresistance at 100 T nm by a median 0.3% of itself and up to 20%, where it's over 0.001%. HSE06's k-mesh is twice as coarse as the others', and neither it nor the phonons' meshes were tested.", "lab_check": "Our Hall coefficients missed their lab check, which was fixed beforehand for equal paths. In 15 nonmagnetic compounds at room temperature, two of them silicides and none an aluminide, the main method's differed from the measured ones by a median 59%, with one sign wrong, and 5 of 14 elements' signs were wrong too. For equal times the compounds' differed by 57%, with no sign wrong. With the phonons' own scattering they differed by 39%, with no sign wrong, in the 14 that gave a value. Most of the measurements are of films or were read off figures, and three doubtful ones were left out. Other studies of three of our worst misses, which we looked for only afterwards, differ from those used by up to tenfold and lie nearer to ours, so these figures may overstate our errors up to twofold.", "doubts": ["Some of these results are doubtful; see the notes after them."], "with_the_phonons'_scattering": {"method": "The linearised Boltzmann equation was solved at 295 K, at each functional's own 0 K lattice and without spin–orbit coupling, with harmonic phonons and their couplings from density-functional perturbation theory. It leaves out thermal expansion, anharmonicity, defects and all other scattering. The mean free path is ρλ over the resistivity, averaged over three axes.", "by_method": {"r²SCAN": {"Hall_coefficient_1e-10_m3_C": {"field along a": -1.28, "field along b": -3.76, "field along c": 5.15, "mean": 0.033}, "resistivity_uohm_cm": {"along a": 16.0, "along b": 30.1, "along c": 19.8, "mean": 20.5}, "mean_free_path_nm": 9.63, "cell_lengths_A": [3.918, 9.933, 5.513]}}, "the_resistivity's_lab_check": "This method missed its lab check. At room temperature the main method differed from the measured phonon-limited resistivities of 10 compounds by a factor of 1.6 on average (7 too low). Studies of one compound can differ by 70%. It differed from 16 less certain values, most of which include defects' resistance, by a factor of 1.9 on average (15 too low)."}, "Hall_coefficient_at_295_K_for_assumed_scattering_1e-10_m3_C": {"r²SCAN": {"equal_mean_free_paths": {"field along a": 2.25, "field along b": -0.238, "field along c": 8.76, "mean": 3.59}, "equal_relaxation_times": {"field along a": -0.407, "field along b": -3.0, "field along c": 6.02, "mean": 0.872}}, "PBEsol": {"equal_mean_free_paths": {"field along a": 2.02, "field along b": -0.498, "field along c": 8.91, "mean": 3.48}, "equal_relaxation_times": {"field along a": -0.618, "field along b": -3.01, "field along c": 6.46, "mean": 0.943}}, "LAK": {"equal_mean_free_paths": {"field along a": 2.49, "field along b": -0.387, "field along c": 9.12, "mean": 3.74}, "equal_relaxation_times": {"field along a": -0.209, "field along b": -2.94, "field along c": 6.7, "mean": 1.18}}, "HSE06": {"equal_mean_free_paths": {"field along a": 2.43, "field along b": -0.321, "field along c": 8.52, "mean": 3.55}, "equal_relaxation_times": {"field along a": -0.265, "field along b": -3.08, "field along c": 6.14, "mean": 0.931}}, "r²SCAN with spin–orbit coupling": {"equal_mean_free_paths": {"field along a": 2.18, "field along b": -0.294, "field along c": 8.79, "mean": 3.56}, "equal_relaxation_times": {"field along a": -0.515, "field along b": -3.12, "field along c": 5.87, "mean": 0.745}}}, "its_mean_for_equal_paths": {"sign": "All 5 methods with a value have it positive, though they share that assumption.", "range_across_methods_1e-10_m3_C": 0.26, "as_percent_of_their_mean_size": 7.3}, "from_that_mean": {"r²SCAN": {"sign": "as of holes", "Hall_density_1e22_per_cm3": 1.74, "Hall_density_per_atom": 0.311, "Hall_mobility_for_each_nm_of_path_cm2_V_s": 1.84}, "PBEsol": {"sign": "as of holes", "Hall_density_1e22_per_cm3": 1.79, "Hall_density_per_atom": 0.321, "Hall_mobility_for_each_nm_of_path_cm2_V_s": 1.79}, "LAK": {"sign": "as of holes", "Hall_density_1e22_per_cm3": 1.67, "Hall_density_per_atom": 0.298, "Hall_mobility_for_each_nm_of_path_cm2_V_s": 1.92}, "HSE06": {"sign": "as of holes", "Hall_density_1e22_per_cm3": 1.76, "Hall_density_per_atom": 0.315, "Hall_mobility_for_each_nm_of_path_cm2_V_s": 1.81}, "r²SCAN with spin–orbit coupling": {"sign": "as of holes", "Hall_density_1e22_per_cm3": 1.75, "Hall_density_per_atom": 0.314, "Hall_mobility_for_each_nm_of_path_cm2_V_s": 1.82}}, "by_band_in_r²SCAN_for_equal_paths": {"about": "The bands near the Fermi level, upwards in energy, but for those with next to no part. Two that a screw axis sticks together on a face of the zone count as one.", "bands": [{"percent_of_the_conductivity": 55.0, "part_of_the_mean_Hall_coefficient_1e-10_m3_C": 5.27}, {"percent_of_the_conductivity": 45.0, "part_of_the_mean_Hall_coefficient_1e-10_m3_C": -1.68}]}, "magnetoresistance": {"about": "The rise of the resistivity in a field, in % and to no finer than 0.001, for equal paths. It depends only on the field times the path. A mean is over fields and currents along x, y and z. These values have no lab check.", "transverse_mean": {"r²SCAN": {"100 T nm": 1.3, "1000 T nm": 36.0}, "PBEsol": {"100 T nm": 1.4, "1000 T nm": 37.0}, "LAK": {"100 T nm": 1.3, "1000 T nm": 36.0}, "HSE06": {"100 T nm": 1.2, "1000 T nm": 35.0}, "r²SCAN with spin–orbit coupling": {"100 T nm": 1.4, "1000 T nm": 38.0}}, "longitudinal_mean": {"r²SCAN": {"100 T nm": 0.51, "1000 T nm": 15.0}, "PBEsol": {"100 T nm": 0.53, "1000 T nm": 15.0}, "LAK": {"100 T nm": 0.51, "1000 T nm": 14.0}, "HSE06": {"100 T nm": 0.51, "1000 T nm": 15.0}, "r²SCAN with spin–orbit coupling": {"100 T nm": 0.5, "1000 T nm": 14.0}}, "in_r²SCAN_at_100_T_nm": {"field along x": {"current along x": 0.39, "current along y": 0.57, "current along z": 0.64}, "field along y": {"current along x": 1.2, "current along y": 0.7, "current along z": 1.5}, "field along z": {"current along x": 2.0, "current along y": 1.9, "current along z": 0.45}}}, "Fermi_surface": {"r²SCAN": {"rho_lambda_1e-16_ohm_m2": {"along a": 14.1, "along b": 25.1, "along c": 23.3, "mean": 19.5}, "mean_speed_1e5_m_s": 6.61, "ballistic_conductance_1e15_S_m2": {"(001)": 0.333, "(100)": 0.478, "(010)": 0.318, "(110)": 0.461, "(101)": 0.433, "(011)": 0.339, "(111)": 0.422}}, "PBEsol": {"rho_lambda_1e-16_ohm_m2": {"along a": 14.3, "along b": 24.1, "along c": 23.4, "mean": 19.5}, "mean_speed_1e5_m_s": 6.09, "ballistic_conductance_1e15_S_m2": {"(001)": 0.333, "(100)": 0.473, "(010)": 0.326, "(110)": 0.457, "(101)": 0.428, "(011)": 0.341, "(111)": 0.419}}, "LAK": {"rho_lambda_1e-16_ohm_m2": {"along a": 14.2, "along b": 24.8, "along c": 23.1, "mean": 19.5}, "mean_speed_1e5_m_s": 6.83, "ballistic_conductance_1e15_S_m2": {"(001)": 0.337, "(100)": 0.474, "(010)": 0.321, "(110)": 0.458, "(101)": 0.43, "(011)": 0.341, "(111)": 0.42}}, "HSE06": {"rho_lambda_1e-16_ohm_m2": {"along a": 14.0, "along b": 25.2, "along c": 23.6, "mean": 19.6}, "mean_speed_1e5_m_s": 7.64, "ballistic_conductance_1e15_S_m2": {"(001)": 0.33, "(100)": 0.477, "(010)": 0.317, "(110)": 0.461, "(101)": 0.432, "(011)": 0.336, "(111)": 0.422}}, "r²SCAN with spin–orbit coupling": {"rho_lambda_1e-16_ohm_m2": {"along a": 14.1, "along b": 25.2, "along c": 23.6, "mean": 19.6}, "mean_speed_1e5_m_s": 6.58, "ballistic_conductance_1e15_S_m2": {"(001)": 0.33, "(100)": 0.477, "(010)": 0.317, "(110)": 0.46, "(101)": 0.432, "(011)": 0.336, "(111)": 0.421}}}, "at_0_K": {"Hall_coefficient_1e-10_m3_C": {"r²SCAN": {"equal_mean_free_paths": {"field along a": 2.39, "field along b": -0.208, "field along c": 8.7, "mean": 3.63}, "equal_relaxation_times": {"field along a": -0.38, "field along b": -3.03, "field along c": 6.13, "mean": 0.906}}}, "largest_change_of_a_component_with_finer_meshes_and_sheets_in_r²SCAN": {"equal_mean_free_paths": {"1e-10_m3_C": 0.016, "percent_of_the_largest_component": 0.2}, "equal_relaxation_times": {"1e-10_m3_C": 0.011, "percent_of_the_largest_component": 0.2}}}, "copper_calculated_likewise": {"Hall_coefficient_at_295_K_1e-10_m3_C": {"with_the_phonons'_scattering": {"r²SCAN": -0.399, "PBEsol": -0.389, "RPBE": -0.477}, "equal_mean_free_paths": {"r²SCAN": -0.357, "PBEsol": -0.358, "LAK": -0.35, "HSE06": -0.375}, "equal_relaxation_times": {"r²SCAN": -0.452, "PBEsol": -0.453, "LAK": -0.444, "HSE06": -0.472}}, "transverse_magnetoresistance_at_100_T_nm_percent": {"r²SCAN": 0.027, "PBEsol": 0.027, "LAK": 0.027, "HSE06": 0.028}}, "structure_in_r²SCAN": {"conventional_cell": {"lengths_A": [3.918, 9.9329, 5.5125], "angles_deg": [90.0, 90.0, 90.0]}, "primitive_vectors_A": [[1.959, -4.9664, 0.0], [1.959, 4.9664, 0.0], [0.0, 0.0, 5.5125]], "fractional_sites": [["Sc", 0.6873, 0.3127, 0.25], ["Sc", 0.3127, 0.6873, 0.75], ["Al", 0.0, 0.0, 0.0], ["Al", 0.0, 0.0, 0.5], ["Ge", 0.3844, 0.6156, 0.25], ["Ge", 0.6156, 0.3844, 0.75]]}, "notes_on_the_results": {"doubts": ["For a field along at least one axis, the Hall coefficient's sign depends on the scattering."]}, "run_times": ["r²SCAN relaxation of the crystal, with a search for lower electronic states, in our DFT code (6 atoms): 79 s on 32 vCPUs (AMD EPYC).", "r²SCAN Fermi sheets at 295 K, with their orbits in a magnetic field, in our DFT code (6 atoms): 113 s on 16 vCPUs (Intel Xeon).", "r²SCAN Fermi sheets at 0 K, with their orbits in a magnetic field, in our DFT code, 2 runs (6 atoms): 22 to 54 s each on 16 vCPUs (AMD EPYC, Intel Xeon).", "PBEsol Fermi sheets at 295 K, with their orbits in a magnetic field, in our DFT code (6 atoms): 190 s on 16 vCPUs (AMD EPYC 9755).", "LAK Fermi sheets at 295 K, with their orbits in a magnetic field, in our DFT code (6 atoms): 90 s on 16 vCPUs (AMD EPYC).", "HSE06 Fermi sheets at 295 K, with their orbits in a magnetic field, in our DFT code (6 atoms): 89 s on 16 vCPUs (AMD EPYC).", "r²SCAN with spin–orbit coupling Fermi sheets at 295 K, with their orbits in a magnetic field, in our DFT code (6 atoms): 146 s on 16 vCPUs (AMD EPYC).", "r²SCAN phonons and their Hall coefficient, in our DFT code (6 atoms): 2,026 s on 32 vCPUs (AMD EPYC 9755)."]}